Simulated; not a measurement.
{"formula": "RbMgF3", "space_group": "Pm-3m", "property": "elastic stiffness", "method": {"name": "r²SCAN, from the stresses under strains of about 1% with the atoms relaxed, at 0 K", "program": "dft", "known_error": "In our tests of r²SCAN on semiconductors and insulators without moments, the bulk modulus was typically 6% from the measured one (167 crystals), and the shear modulus 4%, mostly too high (57)."}, "notes": ["The constants are the independent ones, in Voigt's notation.", "The first three moduli are a polycrystal's, as Hill's means of Reuss's and Voigt's bounds, and they give the sound speeds and the Debye temperature. The hydrostatic bulk modulus is a single crystal's, in the limit of zero pressure. The minimum conductivity is Cahill's estimate of what vibrations alone would carry in the same solid fully disordered, at high temperature, and isn't the crystal's.", "An elastically stable crystal can still have unstable vibrations.", "The remaining notes are on the crystal's structure and ground state.", "The gap of a halide in r²SCAN is typically 25 to 35% too narrow, by our tests."], "values": {"bulk_modulus_GPa": 76.7, "shear_modulus_GPa": 49.7, "young_modulus_GPa": 123, "poisson_ratio": 0.23, "elastically_stable": true, "elastic_constants_GPa": {"C11": 135, "C12": 47.7, "C44": 54.3}, "density_g_per_cm3": 4.14, "hydrostatic_bulk_modulus_GPa": 76.7, "bulk_modulus_bounds_GPa": [76.7, 76.7], "shear_modulus_bounds_GPa": [49.4, 50.0], "universal_anisotropy_index": 0.06, "bulk_over_shear_modulus": 1.54, "young_moduli_along_x_y_z_GPa": [110, 110, 110], "linear_compressibilities_along_x_y_z_per_TPa": [4.35, 4.35, 4.35], "longitudinal_sound_speed_km_per_s": 5.88, "transverse_sound_speed_km_per_s": 3.46, "mean_sound_speed_km_per_s": 3.84, "debye_temperature_K": 481, "minimum_lattice_thermal_conductivity_W_per_m_K": 1.3}, "structure": {"cell": {"a": 4.06}, "sites": [["Rb", "1a", 0, 0, 0], ["Mg", "1b", 0.5, 0.5, 0.5], ["F", "3c", 0, 0.5, 0.5]], "relaxed_in": "r²SCAN", "starting_structure": "a calculated one from the Materials Project"}, "ground_state": {"method": "r²SCAN", "program": "dft", "energy_above_hull_meV_per_atom": 0, "magnetic_order": "none"}, "run_times": {"this_property": ["r²SCAN relaxation in a fixed cell for the elastic constants, 2 runs (5 atoms, 256 k-points, 1 step): 6 to 7 s each on 4 vCPUs (AMD EPYC)."]}}